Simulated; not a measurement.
{"formula": "Na5Mo2F13", "space_group": "C2/m", "property": "magnetic ground state among collinear orders", "method": {"name": "r²SCAN+U (U = 2.7 eV on Mo)", "program": "dft", "known_error": "On oxides and halides with a U in our tests, it told rightly whether a magnet has a net moment or is an antiferromagnet in 158 of 184, missed measured ordered moments by 0.3 μB on average, and gave an order to 10 of 11 that really have none. Its competing phases and elements may have used any of our builds. Put on one zero, their energies agreed within 0.13 meV per atom in nine of ten, but about one magnetic run in fifty ended in another state."}, "notes": ["The moments are spins alone, and a site's is that within a sphere whose radius is about 0.4 of its atom's shortest bond. That holds only a third to three quarters of a 4d or 5d ion's spin.", "The gap in r²SCAN+U may be too narrow, but a U on Mo or W can also open a gap in a crystal that is really a metal."], "caution": "Some of these results are doubtful; see the notes after them.", "structure": {"cell": {"a": 11.421, "b": 5.436, "c": 8.302, "beta": 97.01}, "sites": [["Na", "2a", 0, 0, 0], ["Na", "4i", 0.1623, 0, 0.4258], ["Na", "4i", 0.28, 0, 0.8463], ["Mo", "4i", 0.4262, 0, 0.2593], ["F", "2d", 0, 0.5, 0.5], ["F", "8j", 0.0594, 0.2619, 0.2461], ["F", "8j", 0.1344, 0.2795, 0.9256], ["F", "8j", 0.1824, 0.2621, 0.6434]], "relaxed_in": "r²SCAN+U (U = 2.7 eV on Mo)", "starting_structure": "a calculated one from the Open Quantum Materials Database"}, "values": {"magnetic_order": "antiferromagnetic", "kind_of_order_is_decided_in_this_method": true, "net_moment_μB_per_formula_unit": 0.0, "site_moments_μB": {"Mo": [1.16, -1.16]}, "list_of_orders": [{"order": "spins opposed in all of the Mo–Mo pairs at 4.14 Å, all at 4.81 Å, all at 5.44 Å and half at 6.16 Å", "energy_meV_per_magnetic_atom": -2.2}, {"order": "the ground state's order (spins opposed in all of the Mo–Mo pairs at 4.14 Å, all at 4.81 Å, none at 5.44 Å and all at 6.16 Å)", "energy_meV_per_magnetic_atom": -2.0}, {"order": "spins opposed in all of the Mo–Mo pairs at 4.14 Å, all at 4.81 Å, none at 5.44 Å and none at 6.16 Å", "energy_meV_per_magnetic_atom": -2.0}, {"order": "spins opposed in all of the Mo–Mo pairs at 4.14 Å, none at 4.81 Å, all at 5.44 Å and half at 6.16 Å", "energy_meV_per_magnetic_atom": -1.8}, {"order": "parallel spins", "energy_meV_per_magnetic_atom": 0}]}, "ground_state": {"method": "r²SCAN+U", "program": "dft", "energy_above_hull_meV_per_atom": 0}, "notes_on_the_results": {"notes": ["By their coarse meshes of k-points, the list's energies can be several meV off.", "Spins are opposed in all of the Mo–Mo pairs at 4.14 Å and in all at 4.81 Å. The spins form alternating (001) layers, 4.0 to 4.3 Å apart. The pairs that F bridges at over 140° are Mo–F–Mo at 4.14 Å (180°), all opposed.", "This is the lowest state found from 13 collinear starts. The list's distances and energies, per Mo, are from rougher runs with fewer k-points, on the structure relaxed from parallel spins. With the full k-points, and relaxed only where that promised a gain, this state lies 2.0 meV per Mo below parallel spins. Relaxing this order promised next to no gain, so its structure is the one to which the parallel start relaxed. The order that is lowest in the list has no final run to set against this one, so the pattern of the opposed spins is in doubt. In rougher runs, whose k-points may differ, another magnetic order lies only 2.0 meV per Mo above the one that is given, and has a gap in r²SCAN+U that is about 0.3 eV narrower. The list leaves out further states, from −1.7 up.", "The electrons with a U may settle in several states, and this is the lowest that a search found in this cell."]}}